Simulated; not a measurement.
{"formula": "TlPt2S3", "space_group": "R-3m", "property": "Bader charges", "method": {"name": "r²SCAN+rVV10, with Bader's analysis of the density", "program": "our DFT code", "known_error": "In our tests on over 100 crystals, our DFT code's and VASP's mean charges of an element differed by 0.01 e in the median, and by about 0.3 e at most, in perchlorates, where our DFT code's match a calculation with all the electrons."}, "notes": ["Sites are numbered by element in the order of the structure's list, and are given only where an element's atoms differ by 0.05 e or more.", "A Bader charge is not an oxidation state: in a salt it's usually smaller, and in an alloy it also counts how the atoms share the space.", "Our own script averages the atoms' charges, and gives any maximum of the density on a bond between two like atoms of a non-metal or metalloid to those atoms.", "The values leave out spin–orbit coupling.", "The remaining notes are on the crystal's structure and ground state.", "The gap in r²SCAN+rVV10 is typically 20 to 30% too narrow, by our tests.", "With spin–orbit coupling a gap in r²SCAN+rVV10 is usually too narrow, so it needn't be nearer the real one than the gap without."], "values": {"mean_charges_e": {"Tl": 0.62, "Pt": 0.27, "S": -0.39}, "charges_of_unlike_sites_e": {"Pt1": 0.51, "Pt2": 0.2}, "mean_basin_volumes_Å3": {"Tl": 28.2, "Pt": 17.9, "S": 22.3}}, "structure": {"cell": {"a": 7.066, "c": 18.163}, "sites": [["Tl", "6c", 0, 0, 0.2083], ["Pt", "3a", 0, 0, 0], ["Pt", "9e", 0.5, 0, 0], ["S", "18h", 0.1635, 0.8365, 0.601]], "relaxed_in": "r²SCAN+rVV10", "starting_structure": "a calculated one from the Alexandria database"}, "ground_state": {"method": "r²SCAN+rVV10", "program": "our DFT code", "energy_above_hull_meV_per_atom": 6, "magnetic_order": "none"}, "notes_on_the_results": {"notes": ["The remaining notes are on the crystal's structure and ground state.", "The crystal lies 6 meV per atom above another structure of this formula, one from the Materials Project in space group P-3m1."]}, "run_times": {"this_property": ["Our DFT code, r²SCAN+rVV10 single point with Bader charges (12 atoms, 162 k-points): 43 s on 4 vCPUs (Intel Xeon)."]}}